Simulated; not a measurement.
{"formula": "GaSiS3", "space_group": "P-31m", "property": "electric field gradients and quadrupole couplings", "method": {"name": "r²SCAN+rVV10", "program": "dft", "known_error": "In our tests on 74 crystals, 83 quadrupole couplings of various elements lay typically 10% from the measured ones, and within 25% four times in five, though small ones can be far off."}, "notes": ["The gradients are for atoms at rest. Vzz is the tensor's principal value of largest size. A coupling is the size of eQVzz/h, for the isotope's tabulated quadrupole moment Q (Stone, IAEA, INDC(NDS)-0833, 2021).", "The remaining notes are on the crystal's structure and ground state.", "The gap in r²SCAN+rVV10 is typically 20 to 30% too narrow, by our tests."], "values": {"sites": {"Ga": {"Vzz_1e21_V_per_m2": -0.72, "asymmetry": 0.0, "Vzz_axis": "along c", "isotope": "69Ga", "quadrupole_coupling_size_MHz": 2.96, "highest_NQR_line_MHz": 1.48}, "Si": {"Vzz_1e21_V_per_m2": -3.82, "asymmetry": 0.0}, "S": {"Vzz_1e21_V_per_m2": 8.12, "asymmetry": 0.37, "isotope": "33S", "quadrupole_coupling_size_MHz": 13.6, "highest_NQR_line_MHz": 6.97}}}, "structure": {"cell": {"a": 5.981, "c": 6.436}, "sites": [["Ga", "2c", "1/3", "2/3", 0], ["Si", "2e", 0, 0, 0.173], ["S", "6k", 0.3483, 0, 0.2448]], "relaxed_in": "r²SCAN+rVV10", "starting_structure": "a guess, made by putting other elements into a structure that a learned potential had relaxed, and scaling its cell"}, "ground_state": {"method": "r²SCAN+rVV10", "program": "dft", "energy_above_hull_meV_per_atom": 107, "magnetic_order": "none"}, "notes_on_the_results": {"notes": ["By Löwdin's projections, Ga's p orbital along the axis of Vzz holds 0.57 electrons, and the two across it 0.56 each on average. These counts move charge from anions to cations, so they compare only between sites with like neighbours, and to about 0.03 electron. In our tests an imbalance of under 0.2 electron followed the gradient poorly."]}, "run_times": {"this_property": ["r²SCAN+rVV10 single point with electric field gradients (10 atoms, 294 k-points): 12 s on 4 vCPUs (AMD EPYC).", "r²SCAN+rVV10 single point (10 atoms, 294 k-points): 16 s on 4 vCPUs (AMD EPYC).", "Together these used 1.9 vCPU-minutes."]}}